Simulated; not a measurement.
{"material": "amorphous SiO₂/largely crystalline HfO₂ with an oxide layer of 75% Dy and 25% B", "family": "dipole layers between amorphous silica and largely crystalline hafnia", "design": {"dopant": "Dy", "codopant": "B", "share": 25}, "added_cations_1e14_per_cm2": {"B": 1.81, "Dy": 5.44}, "method": "Learned potentials made this structure. NEP89 quenched the two films, and PET-MAD relaxed them, and then, with every mass set to 25 u, melted the middle of the stack at 5000 K, held it at 3200 K for 4.5 ps, cooled it to 1400 K in 9 ps and then to 100 K, and relaxed it. r²SCAN in our DFT code at 500 eV (PAW, Γ point, dipole correction) then relaxed it for up to 12 steps, towards 0.12 eV/Å. Atoms tagged 0 stayed where the potentials put them, and those tagged 2 moved as one body. The undoped stacks' and crystalline oxides' values were calculated beforehand in our DFT code, with the same PAW files. A threshold shift is the vacuum step of a blank, which is the same stack with a layer of HfO₂, less this stack's. The learned potential is poor for open 4f shells, so it melted Y in place of Dy, and only the DFT relaxation tells the two apart. There Dy is trivalent, with its 4f electrons held in the core, so their levels are left out of the gap.", "check_against_measurements": "This method missed its check: for six elements, differences between mean shifts were 0.32 V off, where 0.25 was allowed and predicting no change gives 0.44. That supports a large change's direction, and not its size. The other quantities are unchecked. No measured shift was compared for B. Measured with Dy alone, in other stacks: about −0.25 V from a 1 nm cap, of which an unknown share reached the interface (Van Elshocht et al., Journal of Vacuum Science and Technology B 27, 209, 2009).", "limits": "There is no silicon channel, gate metal or fixed charge, and the layer was put at the interface by hand. The potentials have no explicit long-range electrostatics. PET-MAD's energies favour large dipoles more than r²SCAN's do, so it probably exaggerates differences between layers. The slab's free faces can set its gap. The melt's height is fixed by an assumed volume for each oxide, which the added thickness mostly repeats.", "note": "This is one small glass. Its step scatters from glass to glass by 0.6 to 1.2 V, depending on the layer, so only the mean of many is a prediction. A state's shares are as our DFT code divides it among the atoms, and another division would give other shares.", "caution": "Some of these results are doubtful; see the notes after them.", "zero_of_the_shifts": "The blank only adds HfO₂ to HfO₂, which should shift nothing, yet its vacuum step lies 0.26 ± 0.05 V from that of the stack with no layer, for an unknown cause. So the zero of these shifts is unsure by about that much, and those from the blank were mostly more negative than the measured ones. This layer's mean shift is negative from the blank and positive from the stack with no layer, so the calculation doesn't show which way it moves a threshold.", "threshold_shift_of_all_cells_V": {"mean": -0.259, "standard_error": 0.069, "cells": 128, "mean_from_the_stack_with_no_layer": 0.006}, "r2SCAN": {"vacuum_step_hafnia_less_silica_eV": -1.61, "slab_gap_eV": 4.17, "highest_filled_state_shares": {"O": 0.96, "Si": 0.0, "Hf": 0.04, "B": 0.0, "Dy": 0.0}, "lowest_empty_state_shares": {"O": 0.42, "Si": 0.0, "Hf": 0.57, "B": 0.0, "Dy": 0.0}, "threshold_shift_V": 0.188, "largest_force_left_eV_per_angstrom": 0.115, "dopants": {"B": {"effective_coordination_number": 2.95, "oxygen_bond_angstrom": 1.371, "share_of_its_oxygens_on_Si": 0.33, "share_of_its_oxygens_on_Hf": 0.5}, "Dy": {"effective_coordination_number": 5.61, "oxygen_bond_angstrom": 2.283, "share_of_its_oxygens_on_Si": 0.56, "share_of_its_oxygens_on_Hf": 0.48}}, "Si_O_Si_bridges": 40, "oxygens_on_one_Si": 16, "O_O_bonds": 0}, "structure_from_the_learned_potentials": {"cell_angstrom": [10.5, 10.5, 29.0], "elements": "O O Si O O O O O O Si Si O Si Si Si O O O Si O O O Si O O O Si Si O O Si O O O Si O Si O O Si O O O O O Si O Si O Si Si O O Si Si Si O O O O O Si O O O O Si Si O O O O Hf Hf O Hf O O Hf O Hf O O Hf Hf O Hf O Hf O O O O O O Hf O O O O O Hf O Hf O O Hf Hf O O Hf O O O O O O O O O Hf O O O O Hf O O Hf Hf Hf O O Hf O Hf Hf O O O O O Hf O O B O O O O Dy Dy O Dy Dy O O Dy O O Dy B O O", "tags": "10000100011111010100010000011110100100011101110110011100100100010010101011121212111122212122221111112211112121212221212212112212111122222222112211111111111111111111", "positions_angstrom": [[5.354, 4.55, 10.103], [2.27, 1.735, 8.336], [4.449, 5.534, 6.138], [8.019, 7.15, 5.146], [8.524, 3.012, 6.37], [10.275, 5.401, 10.328], [5.318, 6.712, 5.398], [0.569, 9.319, 8.586], [6.514, 10.289, 7.636], [2.688, 0.721, 9.605], [2.841, 7.749, 11.593], [5.893, 8.282, 9.611], [9.536, 2.321, 12.626], [7.691, 0.972, 16.746], [6.81, 8.898, 8.453], [8.705, 3.554, 13.249], [5.598, 1.404, 5.773], [8.33, 9.071, 9.091], [6.651, 0.181, 6.038], [6.735, 7.722, 7.344], [9.37, 0.597, 7.789], [5.065, 0.918, 13.01], [8.494, 4.187, 7.483], [1.124, 5.967, 8.261], [9.398, 8.479, 6.837], [2.342, 7.92, 7.115], [1.857, 1.486, 6.748], [9.478, 3.992, 10.14], [4.014, 1.328, 10.378], [1.44, 5.458, 13.151], [8.366, 4.552, 14.454], [7.057, 4.287, 8.183], [3.586, 3.81, 12.903], [2.818, 5.676, 6.044], [5.484, 4.293, 8.528], [1.578, 0.417, 10.722], [4.62, 2.615, 6.271], [8.17, 0.663, 5.601], [8.886, 5.684, 7.067], [5.576, 8.875, 11.056], [3.628, 6.445, 12.228], [6.274, 8.227, 12.351], [1.88, 10.378, 6.516], [3.97, 8.819, 11.212], [10.05, 2.853, 11.143], [1.266, 5.845, 9.882], [4.791, 5.529, 7.734], [2.75, 4.973, 12.252], [6.154, 10.405, 10.996], [1.972, 9.331, 7.75], [1.638, 6.504, 6.795], [7.958, 4.318, 10.638], [3.408, 8.511, 14.586], [6.466, 4.13, 11.212], [9.27, 1.555, 6.466], [6.573, 7.714, 5.724], [1.793, 7.302, 10.443], [0.367, 1.914, 6.189], [4.869, 4.063, 5.538], [6.177, 2.532, 11.456], [4.868, 2.918, 7.872], [9.285, 6.987, 6.184], [3.149, 9.836, 8.742], [6.153, 4.839, 12.62], [9.59, 3.572, 8.511], [6.321, 9.27, 5.251], [5.23, 1.194, 11.416], [9.541, 9.507, 8.093], [1.923, 8.55, 12.687], [3.066, 2.214, 5.951], [2.263, 4.808, 10.681], [0.346, 6.641, 5.793], [8.846, 6.624, 18.639], [7.794, 2.602, 19.653], [10.252, 0.664, 20.189], [3.091, 0.719, 22.317], [10.092, 6.148, 20.184], [8.34, 9.81, 21.838], [6.38, 8.113, 16.93], [6.589, 7.405, 23.852], [9.185, 7.53, 14.927], [0.6, 7.009, 14.796], [9.702, 3.061, 19.14], [4.26, 3.792, 20.019], [10.09, 5.966, 22.328], [3.086, 4.592, 23.802], [8.344, 3.302, 23.425], [3.085, 2.203, 20.219], [4.842, 8.553, 23.422], [8.524, 7.546, 16.808], [1.342, 7.082, 22.036], [4.839, 1.837, 22.031], [4.841, 7.084, 22.034], [3.088, 9.842, 23.785], [1.08, 3.11, 16.275], [7.849, 9.543, 19.63], [4.647, 3.426, 15.822], [9.262, 9.142, 13.822], [9.545, 8.72, 19.085], [6.967, 0.916, 15.31], [10.089, 7.404, 23.851], [3.09, 5.965, 22.328], [1.528, 4.027, 18.674], [0.815, 9.659, 18.925], [1.72, 10.211, 14.261], [9.472, 4.663, 15.58], [6.59, 5.969, 22.325], [1.12, 2.276, 19.706], [10.094, 2.152, 23.845], [7.167, 2.287, 17.671], [8.34, 8.556, 23.423], [0.242, 1.77, 13.562], [8.345, 4.561, 21.845], [1.344, 1.836, 22.026], [1.336, 9.808, 21.838], [6.292, 3.681, 20.016], [6.593, 9.848, 23.794], [8.692, 0.946, 12.38], [4.846, 9.809, 21.839], [10.095, 4.594, 23.803], [2.752, 7.927, 16.492], [3.09, 2.149, 23.852], [7.049, 7.798, 19.065], [1.26, 9.247, 16.953], [4.836, 4.558, 21.846], [4.84, 3.301, 23.427], [5.916, 6.194, 16.349], [6.591, 4.595, 23.796], [6.196, 4.272, 16.973], [10.162, 4.04, 17.371], [1.539, 6.17, 19.338], [3.203, 5.537, 20.28], [8.339, 7.085, 22.034], [10.092, 0.717, 22.318], [6.59, 2.155, 23.848], [1.341, 8.552, 23.423], [6.59, 0.719, 22.32], [3.093, 7.402, 23.854], [10.09, 9.846, 23.793], [8.342, 1.836, 22.032], [8.012, 4.867, 18.051], [4.555, 4.268, 18.149], [1.343, 3.301, 23.424], [1.341, 4.557, 21.843], [8.089, 6.117, 13.978], [2.425, 9.117, 13.905], [2.654, 6.327, 17.649], [0.052, 5.957, 17.725], [9.299, 1.129, 16.657], [1.456, 1.02, 18.242], [5.332, 2.95, 13.879], [5.783, 6.701, 13.841], [6.978, 0.809, 20.138], [7.216, 10.149, 13.524], [0.364, 10.34, 12.427], [6.789, 8.401, 14.982], [7.005, 3.96, 15.099], [0.788, 0.989, 15.876], [4.482, 8.572, 17.145], [1.873, 8.146, 19.43], [2.869, 4.36, 16.652], [1.571, 6.141, 14.347], [2.698, 6.026, 15.123], [7.325, 10.094, 17.658]]}, "structure_after_r2SCAN": {"cell_angstrom": [10.5, 10.5, 29.0], "elements": "O O Si O O O O O O Si Si O Si Si Si O O O Si O O O Si O O O Si Si O O Si O O O Si O Si O O Si O O O O O Si O Si O Si Si O O Si Si Si O O O O O Si O O O O Si Si O O O O Hf Hf O Hf O O Hf O Hf O O Hf Hf O Hf O Hf O O O O O O Hf O O O O O Hf O Hf O O Hf Hf O O Hf O O O O O O O O O Hf O O O O Hf O O Hf Hf Hf O O Hf O Hf Hf O O O O O Hf O O B O O O O Dy Dy O Dy Dy O O Dy O O Dy B O O", "tags": "10000100011111010100010000011110100100011101110110011100100100010010101011121212111122212122221111112211112121212221212212112212111122222222112211111111111111111111", "positions_angstrom": [[5.335, 4.553, 10.095], [2.27, 1.735, 8.336], [4.449, 5.534, 6.138], [8.019, 7.15, 5.146], [8.524, 3.012, 6.37], [10.25, 5.451, 10.312], [5.318, 6.712, 5.398], [0.569, 9.319, 8.586], [6.514, 10.289, 7.636], [2.691, 0.726, 9.59], [2.821, 7.782, 11.554], [5.872, 8.293, 9.591], [9.512, 2.373, 12.567], [7.677, 1.142, 16.56], [6.81, 8.898, 8.453], [8.641, 3.58, 13.189], [5.598, 1.404, 5.773], [8.328, 9.068, 9.091], [6.651, 0.181, 6.038], [6.735, 7.722, 7.344], [9.37, 0.597, 7.789], [5.018, 0.945, 12.966], [8.494, 4.187, 7.483], [1.124, 5.967, 8.261], [9.398, 8.479, 6.837], [2.342, 7.92, 7.115], [1.857, 1.486, 6.748], [9.465, 4.037, 10.123], [4.013, 1.351, 10.339], [1.411, 5.504, 13.078], [8.311, 4.652, 14.334], [7.057, 4.287, 8.183], [3.56, 3.844, 12.902], [2.818, 5.676, 6.044], [5.484, 4.293, 8.528], [1.575, 0.438, 10.695], [4.62, 2.615, 6.271], [8.17, 0.663, 5.601], [8.886, 5.684, 7.067], [5.548, 8.899, 11.027], [3.613, 6.475, 12.181], [6.253, 8.248, 12.303], [1.88, 10.378, 6.516], [3.946, 8.857, 11.177], [10.067, 2.915, 11.117], [1.253, 5.86, 9.874], [4.791, 5.529, 7.734], [2.74, 4.998, 12.219], [6.145, 10.428, 10.981], [1.972, 9.331, 7.75], [1.638, 6.504, 6.795], [7.944, 4.352, 10.623], [3.466, 8.643, 14.448], [6.455, 4.144, 11.196], [9.27, 1.555, 6.466], [6.573, 7.714, 5.724], [1.78, 7.32, 10.41], [0.367, 1.914, 6.189], [4.869, 4.063, 5.538], [6.18, 2.542, 11.432], [4.868, 2.918, 7.872], [9.285, 6.987, 6.184], [3.149, 9.836, 8.742], [6.116, 4.848, 12.596], [9.59, 3.572, 8.511], [6.321, 9.27, 5.251], [5.212, 1.221, 11.386], [9.541, 9.507, 8.093], [1.898, 8.593, 12.63], [3.066, 2.214, 5.951], [2.248, 4.814, 10.654], [0.346, 6.641, 5.793], [8.831, 6.785, 18.476], [7.769, 2.768, 19.5], [10.183, 0.818, 19.994], [3.046, 0.87, 22.121], [10.073, 6.306, 20.013], [8.296, 9.962, 21.643], [6.36, 8.261, 16.792], [6.545, 7.557, 23.656], [9.124, 7.607, 14.773], [0.546, 7.107, 14.652], [9.671, 3.203, 18.95], [4.208, 3.952, 19.832], [10.046, 6.118, 22.133], [3.042, 4.744, 23.606], [8.299, 3.453, 23.229], [3.046, 2.353, 20.038], [4.797, 8.705, 23.227], [8.497, 7.673, 16.654], [1.297, 7.234, 21.84], [4.794, 1.989, 21.836], [4.796, 7.236, 21.838], [3.044, 9.994, 23.589], [1.068, 3.259, 16.111], [7.843, 9.719, 19.435], [4.64, 3.534, 15.756], [9.24, 9.218, 13.684], [9.53, 8.871, 18.894], [6.941, 1.095, 15.126], [10.044, 7.556, 23.655], [3.046, 6.117, 22.133], [1.499, 4.179, 18.496], [0.794, 9.81, 18.734], [1.783, 10.348, 14.119], [9.446, 4.822, 15.429], [6.545, 6.12, 22.13], [1.083, 2.431, 19.529], [10.05, 2.304, 23.649], [7.174, 2.441, 17.507], [8.296, 8.708, 23.228], [0.209, 1.832, 13.517], [8.301, 4.712, 21.65], [1.3, 1.988, 21.831], [1.291, 9.96, 21.642], [6.242, 3.846, 19.777], [6.548, 10.0, 23.599], [8.698, 0.997, 12.285], [4.801, 9.961, 21.643], [10.051, 4.746, 23.607], [2.756, 8.087, 16.344], [3.046, 2.3, 23.656], [7.034, 7.976, 18.913], [1.257, 9.408, 16.78], [4.792, 4.71, 21.65], [4.795, 3.453, 23.231], [5.878, 6.344, 16.198], [6.546, 4.747, 23.601], [6.17, 4.434, 16.902], [10.158, 4.185, 17.203], [1.514, 6.339, 19.152], [3.164, 5.699, 20.097], [8.294, 7.237, 21.838], [10.048, 0.869, 22.123], [6.546, 2.307, 23.652], [1.296, 8.704, 23.227], [6.546, 0.871, 22.124], [3.048, 7.554, 23.659], [10.045, 9.998, 23.598], [8.297, 1.988, 21.836], [7.978, 5.036, 17.925], [4.484, 4.502, 17.997], [1.299, 3.453, 23.229], [1.296, 4.709, 21.648], [8.027, 6.2, 13.821], [2.463, 9.234, 13.781], [2.626, 6.49, 17.485], [0.026, 6.11, 17.56], [9.287, 1.28, 16.462], [1.432, 1.184, 18.075], [5.343, 2.965, 13.854], [5.721, 6.737, 13.789], [6.941, 0.977, 19.947], [7.192, 10.218, 13.394], [0.343, 10.391, 12.373], [6.794, 8.511, 14.856], [6.974, 4.092, 15.04], [0.794, 1.136, 15.708], [4.473, 8.737, 17.009], [1.854, 8.317, 19.265], [2.848, 4.515, 16.47], [1.536, 6.259, 14.229], [2.69, 6.206, 14.977], [7.327, 10.256, 17.464]]}, "notes_on_the_results": {"known_limit": "Where our DFT code holds a lanthanide's 4f shell in the core, it uses pslibrary's PAW files with an added f projector. That projector was set by agreement with VASP, so a repeat in VASP isn't wholly independent. "}, "run_times": ["melt and quench of 2 cells with the learned potential PET-MAD, 64 runs (164 atoms): 3,274 to 5,510 s each on 4 vCPUs (AMD EPYC).", "r²SCAN relaxation in our DFT code, 128 runs (164 atoms): 138 to 979 s each on 16 vCPUs (AMD EPYC, Intel Xeon).", "HSE06 single point in our DFT code, 4 runs (164 atoms): 504 to 807 s each on 16 vCPUs (AMD EPYC)."]}